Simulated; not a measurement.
{"formula": "RbU2O5F", "space_group": "P4/mmm", "property": "magnetic ground state among collinear orders", "method": {"name": "r²SCAN+U (U = 1 eV on uranium)", "program": "dft", "known_error": "On oxides and halides of Ce and uranium we have tested it on only two measured magnets, which are too few to give its error."}, "notes": ["The moments are spins alone, and a site's is that within a sphere whose radius is about 0.4 of its atom's shortest bond.", "The values with spin–orbit coupling rest on a further run, with no atom moved and the spins started along c. All the others leave it out. A small change in an actinide's spin doesn't show that the coupling matters little.", "The moments on uranium are the spins alone, without the orbital moment, which opposes the spin and is usually as large or larger. The real moments on uranium, and their order, may be quite different, or they may vanish.", "In our tests on UO₂, CeO₂ and CeF₃, the gap in r²SCAN+U was about 1 to 3 eV too narrow (against the measured gaps in Chen and Kaltsoyannis, J. Phys. Chem. C 126, 11426, 2022; Lukens et al., Chemical Science, 2023; and Itoh et al., Journal of Luminescence, 2009).", "With spin–orbit coupling a gap in r²SCAN+U is usually too narrow, so it needn't be nearer the real one than the gap without."], "caution": "Some of these results are doubtful; see the notes after them.", "structure": {"cell": {"a": 4.244, "c": 8.922}, "sites": [["Rb", "1a", 0, 0, 0], ["U", "2h", 0.5, 0.5, 0.2435], ["O", "1c", 0.5, 0.5, 0], ["O", "4i", 0, 0.5, 0.2373], ["F", "1d", 0.5, 0.5, 0.5]], "relaxed_in": "r²SCAN+U (U = 1 eV on uranium)", "starting_structure": "a calculated one from the Alexandria database"}, "values": {"magnetic_order": "antiferromagnetic", "kind_of_order_is_decided_in_this_method": true, "net_moment_μB_per_formula_unit": 0.0, "site_moments_μB": {"U": [0.93, -0.93]}, "with_spin_orbit": {"sizes_of_spin_moments_μB": {"U": 0.86}}, "without_it_on_the_same_k_points": {"sizes_of_spin_moments_μB": {"U": 0.93}}, "list_of_orders": [{"order": "the ground state's order (spins opposed in all of the U–U pairs at 4.24 Å, all at 4.35 Å and all at 4.58 Å)", "energy_meV_per_magnetic_atom": -15.7}, {"order": "spins opposed in all of the U–U pairs at 4.24 Å, all at 4.35 Å and none at 4.58 Å", "energy_meV_per_magnetic_atom": -15.5}, {"order": "spins opposed in all of the U–U pairs at 4.24 Å, none at 4.35 Å and all at 4.58 Å", "energy_meV_per_magnetic_atom": -14.7}, {"order": "spins opposed in all of the U–U pairs at 4.24 Å, none at 4.35 Å and none at 4.58 Å", "energy_meV_per_magnetic_atom": -14.0}, {"order": "parallel spins", "energy_meV_per_magnetic_atom": 0}]}, "ground_state": {"method": "r²SCAN+U", "program": "dft", "energy_above_hull_meV_per_atom": 38}, "notes_on_the_results": {"notes": ["By their coarse meshes of k-points, the list's energies can be several meV off.", "Spins are opposed in all of the U–U pairs at 4.24 Å and in all at 4.35 Å. The spins form alternating (112) layers, 2.5 Å apart. The pairs that O or F bridges at over 140° are U–O–U at 4.24 Å (177°) and 4.35 Å (180°), all opposed; and U–F–U at 4.58 Å (180°), all opposed.", "This is the lowest state found from 13 collinear starts. The list's distances and energies, per U, are from rougher runs with fewer k-points, on the structure relaxed from parallel spins. With the full k-points, and relaxed only where that promised a gain, this state lies 15.8 meV per U below parallel spins. Relaxing this order promised next to no gain, so its structure is the one to which the parallel start relaxed. The list leaves out further states, from −8.7 up.", "The electrons with a U may settle in several states, and this is the lowest that a search found in this cell."]}}